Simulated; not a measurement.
{"formula": "Sc7Sn3N2", "space_group": "I4/mmm", "property": "orbital make-up of the electronic states", "method": {"name": "r²SCAN, with Löwdin's projections of the states", "program": "our DFT code", "known_error": "In our tests on 61 crystals, our DFT code and VASP agreed within 0.05 eV on a centre and 1 point on a share nine times in ten, but another choice of orbitals often changes a share by 10 to 60% of itself, and typically moves a centre by 0.1 eV, or by 0.3 for an early metal's d and 0.7 for a metal's p."}, "notes": ["Our DFT code projects the states on free atoms' orbitals, made orthogonal by Löwdin's method, and our own script averages over energy, so counts and shares are approximate.", "A shell's centre is the mean energy of the middle 80% of its filled states, over all its element's atoms, and its marks are the means around their 10% and 90% points. Its count includes its share of the bonds, so a formally empty shell has one too.", "What a shell has below the lowest energy that is counted, as in the 2s bands of N, O and F, is left out, so its count can be short.", "Energies are from the Fermi level, and states are counted down to −12 eV, or −17 for Sn 5s. A shell may have gaps between its marks, so its centre is a mean and needn't be a level. Weight in a distant band can pull a mark far out, and the centre too.", "Densities of states are of both spins, and are converged to about 5%, except beside narrow peaks and in dips. Those at the Fermi level are averaged over about 0.1 eV, so beside a steep edge they take in its tail.", "The rest of the states lies in shells that aren't named, such as most elements' outer s, or in no orbital, as between the atoms. Most metals' empty p shells aren't projected on, so their neighbours' counts and shares take in part of that weight.", "The d shell of Sc is wide enough to take in part of the neighbours' states, so its weight in the filled states and at the Fermi level can be too high.", "These states are calculated without spin–orbit coupling, which would split Sn 5p."], "values": {"filled_shells": {"Sc 3d": {"electrons_per_atom": 1.8, "centre_eV": -2.51, "lower_mark_eV": -5.9, "upper_mark_eV": -0.2}, "Sn 5s": {"electrons_per_atom": 1.4, "centre_eV": -8.09, "lower_mark_eV": -8.9, "upper_mark_eV": -6.1}, "Sn 5p": {"electrons_per_atom": 3.4, "centre_eV": -2.61, "lower_mark_eV": -4.4, "upper_mark_eV": -1.6}, "N 2p": {"electrons_per_atom": 4.2, "centre_eV": -4.71, "lower_mark_eV": -5.6, "upper_mark_eV": -3.5}}, "states_at_the_fermi_level_per_eV_per_atom": 0.52, "mean_states_per_eV_per_atom_in_ranges_from_the_fermi_level": {"−1.5 to 0 eV": 0.24, "−0.3 to 0 eV": 0.51, "0 to 0.3 eV": 0.65, "0 to 1.5 eV": 1.0}, "shares_at_the_fermi_level_percent": {"Sc 3d": 88, "Sn 5p": 5, "N 2p": 1, "the rest": 6}, "states_at_the_fermi_level_per_eV_per_atom_of_its_element": {"Sc 3d": 0.79, "Sn 5s": 0.004, "Sn 5p": 0.1, "N 2p": 0.033}}, "structure": {"cell": {"a": 4.408, "c": 23.795}, "sites": [["Sc", "2a", 0, 0, 0], ["Sc", "4e", 0, 0, 0.1893], ["Sc", "8g", 0, 0.5, 0.0936], ["Sn", "2b", 0, 0, 0.5], ["Sn", "4e", 0, 0, 0.3161], ["N", "4e", 0, 0, 0.0945]], "relaxed_in": "r²SCAN", "starting_structure": "a calculated one from the Alexandria database"}, "ground_state": {"method": "r²SCAN", "program": "our DFT code", "energy_above_hull_meV_per_atom": 15, "magnetic_order": "none"}, "notes_on_the_results": {"notes": ["Within 1.5 eV of the Fermi level the density of states, per eV and atom and averaged over about 0.1 eV, is highest (1.49) at +0.90 eV. Within 1.5 eV of the Fermi level it is lowest (0.032) at −0.75 eV."]}, "run_times": {"this_property": ["Our DFT code, r²SCAN single point with density of states (12 atoms, 8×8×8 k-mesh, 15×15×15 k-mesh for the density of states): 34 s on 16 vCPUs (AMD EPYC)."]}}